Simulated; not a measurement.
{"film": "amorphous In₂O₃", "defect": "one added Cl", "series": "Added Cl atoms in amorphous In₂O₃, from site to site", "method": "Plane-wave PAW DFT in our DFT code, at the one k-point (¼, ¼, ¼) and at the film's own fixed lattice. r²SCAN found the structures, with the middle of a smooth cutoff at 330 eV in the searches and then at 540 eV. HSE06, DD-PBE0 and HISS are single points at those structures, at 510 eV. DD-PBE0 has 1/ε∞ = 0.243 of exact exchange, by the film's calculated ε∞, and HISS is a double range-separated hybrid. An even number of electrons was relaxed without spin, and then tested for a lower magnetic state in r²SCAN, but not in the hybrids. \"HSE06, relaxed\" is no single point, but has each structure converged again in HSE06. At each charge DFT relaxed starting structures about the site. Where a first round of those gave a form of the wanted sort, with an even number of electrons, a learned potential proposed more. The lowest form of that sort was taken, which needn't be the lowest in the cell. Where hops were searched, it then settled, step by step, into any lower minimum that it reaches with its charge kept, either over less than 0.2 eV or, if that minimum is no hop away, by a way no higher than its lowest hop. The film wasn't annealed about it. Only the ion Cl⁻ was searched, between the film's atoms or in the place of an O that it pushes out. The first starts lay within about 3.5 Å of the chosen O, and were followed wherever they relaxed to. A formation energy has the Fermi level at the same method's conduction edge, counts Cl from ½Cl₂ at rest, and has Kumagai and Oba's correction for a charge's images. The edges are from a 2×2×2 mesh through Γ. Electrons that spread over more than a quarter of the atoms are the band's, and give no value. Atoms' charges and spins, lengths and harmonic wavenumbers are r²SCAN's, the last with all but the defect's own atoms held. A free energy adds the ideal gases, those atoms' modes and an O₂'s spin states, less the chosen O's three modes for each O of the film that those atoms include or replace, and no other change in the film's vibrations or edges. To see whether the glass itself had relaxed, each of r²SCAN's forms was undone and relaxed, which can miss a gain. A form one hop away wasn't, and may include one. It's the end of a hop that was recorded, and others may end lower. In, Ga and Zn count as bonded to O, F or N within 2.65, 2.35 and 2.5 Å, and to Cl within 0.35 more. Two anions are bonded within 2.1 Å, or 2.3 with Cl. A metal's count of O leaves out an added O₂. Its bond to O is broken or made if it passes that length by 0.15 Å on both sides. Coordinates are in Å from the middle of the defect's anions, or from the O that has most of a lone hole, as are a form's distances to the chosen site and to other forms. The film's change leaves out any atom that is added or taken out, with its bonds.", "film's_making": "The film is modelled by 7 cubic, periodic and stoichiometric cells of 180 atoms, with no surface and no hydrogen of their own. A learned potential cooled each from a melt, at 30 K/ps from 1,900 to 700 K, at no pressure. Most compositions were cooled more slowly, but those like this one then tend to crystallise. 5 more of this film's cells were dropped for beginning to crystallise. r²SCAN relaxed the cells to zero pressure, though a cube keeps a shear stress of about 1 GPa, and aged them: it put a vacancy (neutral, and +2) or a proton at each O, or a hydride beside each metal atom, relaxed, undid that and relaxed again, and kept any form that was over 0.04 eV lower with no O–O or metal–metal bond. A wider search can still find lower ones. A sputtered or ALD film isn't made so, and its structure may differ.", "known_errors": "At 30 sites of ten such defects in three compositions, r²SCAN's search was repeated with up to twice the starts and other random shakes. Of their 55 forms, 51 kept their energy within 0.05 eV. The other four differed by 0.3 to 0.5 eV (20 to 35% of r²SCAN's mean gap), two each way, so a search can miss a lower form. In cells four times as large, relaxed again in r²SCAN at the lower cutoff and with no new search, 55 formation energies moved by 0.13 eV, and 39 levels by 0.12 (root mean squares; both about 9% of that gap). Those of charged added O, of two holes and of two trapped electrons moved by up to 0.5. At the same structures, 16 r²SCAN levels differed in VASP by 0.04 eV, and 47 formation energies by 0.08 (root mean squares; 3 and 6% of that gap).", "lab_check": "No energy or level of this defect in an amorphous film was compared with a measurement, so those and their trends with composition are unchecked. In crystals, the enthalpies of making ZnCl₂, GaCl₃ and InCl₃ from their metals' oxides and Cl₂, with O₂ given off, were compared with measured ones, at 298 K and with r²SCAN's harmonic modes. HSE06's were 0.06 eV off for each Cl (a root mean square; 25% of these small enthalpies), within our bar of 0.2 eV, r²SCAN's 28%, DD-PBE0's 24% and HISS's 9%. HSE06's changes between metals were off by 12% of the measured changes, within our bar of 50%. None has dispersion, which would lower these open crystals, so errors may cancel there. HSE06's gap of amorphous InGaZnO₄ is 21% under measured ones, and DD-PBE0's and HISS's are 8 to 9% over.", "cell": {"atoms": "In72 O108", "side_Å": 13.59, "film's_density_g/cm³": 6.77}, "site": "cell 7, site 129, an O that was chosen at random, apart from its cell's others", "cell's_gap_eV": {"r²SCAN": 1.05, "HSE06": 2.04, "DD-PBE0": 2.67, "HISS": 3.0, "HSE06, relaxed": 2.14}, "calculated_static_permittivity_in_the_correction": 15.9, "charges": [{"charge": "−1", "starting_structures": "45", "it_is": "a chloride ion", "its_anions": [{"atom": "Cl", "its_metals_(and_how_many_O_each_has)": "In at 2.59 Å (5 O), In at 2.90 Å (5 O), In at 2.98 Å (6 O)", "Bader_charge_e": -0.68}], "from_the_chosen_site_Å": 4.31, "film's_change": {"furthest_move": "O by 1.03 Å", "move_over_0.5_Å": "7 O and 2 In", "bonds_broken": "5 In–O", "bonds_made": "4 In–O"}, "atoms_within_3.5_Å_xyz": "Cl 0.00 0.00 0.00; In 1.49 -1.50 -1.49; In -0.09 -2.28 1.79; In 2.38 0.43 1.75; O -2.46 -0.06 1.70; O 2.91 -0.81 -0.11; In -2.84 -1.02 -0.09; O 0.74 -2.98 -0.08; O -1.81 -1.78 -1.75; O 1.37 2.34 -1.54; O -1.05 1.02 -2.78; O 0.75 1.77 2.49; O 1.02 -0.86 2.85; In -0.86 0.50 3.01; O -1.41 2.92 0.45; In -0.77 3.02 -1.46", "its_own_atoms'_wavenumbers_cm⁻¹": [235, 173, 163], "formation_energy_eV": {"r²SCAN": -0.62, "HSE06": -0.26, "DD-PBE0": -0.57, "HISS": -0.68, "HSE06, relaxed": -0.33}, "of_which_the_images'_correction_in_r²SCAN_eV": 0.06, "to_add_for_a_free_energy_eV": {"against": "1 bar of Cl₂"}}], "notes": ["At charge −1, this is the form into which it settled while its hops were searched, 0.10 eV under the first search's lowest in r²SCAN.", "At charge −1, the film doesn't go back once the defect is undone, but in r²SCAN stays 0.11 eV over where it began."], "note_on_the_runs": "A run of rough relaxations has up to four, with the time of all and the steps of the longest.", "run_times": ["rough r²SCAN relaxations of a search, in our DFT code, 17 runs (180 to 181 atoms): 69 to 1,959 s each on 4 vCPUs (AMD EPYC, AMD EPYC 9755, Intel Xeon).", "relaxations with a learned potential, and not DFT (181 atoms): 8 s on one shared H100.", "r²SCAN relaxation and single point, in our DFT code, 3 runs (180 to 181 atoms): 310 to 686 s each on 8 vCPUs (AMD EPYC 9755, Intel Xeon).", "single points in HSE06, DD-PBE0, HISS, with the search for lower states, in our DFT code, 2 runs (181 atoms): 40 to 54 s each on one H100.", "HSE06 relaxation and single point, in our DFT code, 3 runs (180 to 181 atoms): 21 to 33 s each on one H100.", "r²SCAN force constants by finite differences, in our DFT code, 3 runs (180 to 181 atoms): 282 to 409 s each on 8 vCPUs (AMD EPYC, AMD EPYC 9755).", "the molecule Cl₂ in each method, with its modes, in our DFT code (2 atoms): 307 s on 8 vCPUs (Intel Xeon).", "rough r²SCAN relaxations of a search, in our DFT code (180 atoms): 52 s on 8 vCPUs (AMD EPYC).", "r²SCAN relaxation and single point, in our DFT code (180 atoms): 17 s on one H200.", "single points in HSE06, DD-PBE0, HISS, with the search for lower states, in our DFT code (180 atoms): 46 s on one H200.", "single points in r²SCAN, HSE06, DD-PBE0, HISS, with the search for lower states, in our DFT code (180 atoms): 144 s on one H200.", "single points in HSE06, with the search for lower states, in our DFT code (180 atoms): 45 s on one H200."]}